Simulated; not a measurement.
{"formula": "TlSrPuCl6", "space_group": "P-31c", "property": "refractive index and optical absorption", "method": {"name": "r²SCAN+rVV10 by independent particles, moved to HSE06's gap, without excitons, local fields, phonons or spin–orbit coupling", "program": "dft", "known_error": "We have no test on magnets, and in our tests on 54 other crystals with direct gaps over 1.2 eV, it missed the refractive index measured below the gap by 3% on average."}, "notes": ["Spin–orbit coupling, which is left out, splits a partly filled f shell, and may change the gap and this spectrum markedly.", "The onsets share the error of HSE06's gap. We have no test on such magnets, and in our tests on four magnetic dioxides of actinides HSE06 missed the measured gap by 0.3 eV on average.", "The remaining notes are on the crystal's structure and ground state.", "A partly filled 5f shell has several states in r²SCAN, and a calculation can end in one that is up to 0.1 eV per atom above the lowest, with another gap and another ranking of the magnetic orders.", "r²SCAN puts the filled 5f levels of plutonium too high and the empty ones too low, so the real gap may be much wider than r²SCAN's, as it was by 1.5 to 2 eV in our tests of three dioxides.", "With spin–orbit coupling a gap in r²SCAN+rVV10 is usually too narrow, so it needn't be nearer the real one than the gap without.", "r²SCAN+rVV10 can choose the wrong magnetic order, or give one to a crystal that really has none."], "caution": "Some of these results are doubtful; see the notes after them.", "structure": {"cell": {"a": 7.441, "c": 12.489}, "sites": [["Tl", "2b", 0, 0, 0], ["Sr", "2c", "1/3", "2/3", 0.25], ["Pu", "2d", "2/3", "1/3", 0.25], ["Cl", "12i", 0.016, 0.3742, 0.6295]], "relaxed_in": "r²SCAN+rVV10", "starting_structure": "a calculated one from the Alexandria database"}, "values": {"refractive_index_at_long_wavelengths": 1.67, "electronic_permittivity": 2.8, "refractive_index_at_589_nm": 1.69, "refractive_index_at_589_nm_by_polarisation": {"across c": 1.7, "along c": 1.67}, "birefringence_at_long_wavelengths": 0.033, "birefringence_at_589_nm": 0.036, "abbe_number": 46, "onset_of_direct_absorption_at_1_per_μm_eV": 5.59, "onset_above_band_gap_eV": 1.97, "onset_of_direct_absorption_at_10_per_μm_eV": 6.13, "direct_absorption_at_589_nm_per_μm": 0, "efficiency_of_an_ideal_solar_cell_0.5_μm_thick_by_direct_absorption_percent": 0.1}, "ground_state": {"method": "r²SCAN+rVV10", "program": "dft", "energy_above_hull_meV_per_atom": 88, "magnetic_order": "ferromagnetic", "kind_of_order_is_decided_in_this_method": false}, "notes_on_the_results": {"notes": ["Every transition is moved up by 2.51 eV, which makes the least direct gap 3.63 eV, as in HSE06. That is also its band gap.", "The transition across r²SCAN+rVV10's least direct gap, at M, is forbidden or nearly so: its Kane energy 2|p|²/m is under 0.01 eV. No transition at that point up to 3.0 eV higher has a mean Kane energy of 1 eV.", "Direct absorption that is under 1 per μm, but can still matter in a thick piece, begins at the least direct gap of 3.63 eV.", "Some polarisation reaches 1 per μm at 3.93 eV, but from 3.97 to 5.47 eV none does, and only at 5.64 eV do they all. By axis, it is first reached at 5.57 eV across c and 5.62 eV along c. In between, the strongest absorption falls back to 0.00 per μm, at 4.76 eV.", "Up to 11 eV, the mean ε₂, smoothed by 0.1 eV, has peaks of 0.90 at 6.8 eV, 2.4 at 8.1 eV and 4.2 at 9.2 eV.", "The shift exceeds the gap that it corrects, so the strength of the absorption near the edge is uncertain. Where that absorption is strong, the index is uncertain too, even at long wavelengths. In a magnet one shift for all transitions is crude, and those within an ion's own shell, which colour many such crystals, are missing. Its magnetic order, with its orbitals, has less symmetry than the given structure, and so adds to any difference between polarisations. Domains, or warmth, would average that part out. With Tl and Pu, spin–orbit coupling could lower the edge by anything from almost nothing to about 1.2 eV, and no value from this spectrum is corrected for that. If p, d or f levels of Tl and Pu form a band edge, spin–orbit coupling mixes them, which can brighten a weak or forbidden transition, though not one that parity forbids, and can shrink the spread between polarisations. r²SCAN+rVV10 misplaces the f levels of Pu, so the transitions from or to them are unreliable.", "The order of its spins splits polarisations that the given structure makes alike, so the spread of the onsets is unsure, and the birefringence may owe something to that order.", "A weaker band lies below the main absorption, and the onset at 1 per μm may be either's.", "The remaining notes are on the crystal's structure and ground state.", "The ground state's moments on plutonium are the spins alone, without the orbital moments that spin–orbit coupling brings. The real moments on plutonium, and their order, may be quite different, or they may vanish.", "The magnetic order is undecided, since the lowest states are too close to rank with confidence. The spins lie 7.4 Å or more apart and hardly couple, so they would be paramagnetic at all but the lowest temperatures.", "A distortion to a lower symmetry strains the crystal by up to 0.4% and shifts atoms by up to 0.02 Å, which is averaged out in the structure that is given."]}, "run_times": {"this_property": ["HSE06 single point with band energies, 2 runs (18 atoms, 18 k-points, bands at 5 k-points, spin-polarised): 8.4 to 8.6 min each on 32 vCPUs (Intel Xeon).", "PBEsol+U single point, 2 runs (18 atoms, 4 k-points, spin-polarised): 25 to 48 s each on 4 vCPUs (Intel Xeon).", "PBEsol+U search for the lowest filling of the orbitals (18 atoms, 4 k-points, spin-polarised, light settings): 2.7 min on 4 vCPUs (Intel Xeon).", "r²SCAN+rVV10 single point with independent-particle optics, 2 runs (18 atoms, 60 k-points, spin-polarised): 1.8 min (1 k-point for the optics, 64 empty bands) and 25 min (137 empty bands, k·p interpolation between the k-points) on 16 vCPUs (Intel Xeon).", "Together these used 17 vCPU-hours."]}}